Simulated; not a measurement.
{"formula": "Zr3Fe5P4", "space_group": "Pm", "property": "relaxed structure and formation energy", "method": {"name": "r²SCAN", "program": "dft", "known_error": "On magnetic metals in our tests, it missed measured formation enthalpies by 0.08 eV per atom and volumes by 2% on average. Its competing phases and elements may have used any of our builds. Put on one zero, their energies agreed within 0.13 meV per atom in nine of ten, but about one magnetic run in fifty ended in another state."}, "notes": ["DFT took every step of the relaxation. No distortion of lower symmetry was looked for, except any that an order of spins or orbitals brings, so the crystal may be unstable against one.", "The hull is built from a list of measured and predicted phases of these elements, in the same method. Most of those were relaxed by a learned potential and then loosely by DFT, which in a few left the potential's cell as it was.", "In our tests the cohesive energies of 22 transition metals missed by 0.4 eV per atom on average, and a compound carries its elements' errors in proportion.", "The states at the Fermi level are averaged over about 0.1 eV.", "A label such as Zr1 counts that element's sites, in the structure's order.", "The formation energy is relative to ω-Zr (lower in r²SCAN than its usual form), ferromagnetic bcc Fe and black P (measured enthalpies usually start from red P or else from white P, which lies higher).", "Our list of phases has no other structure of this formula, so none was compared.", "r²SCAN puts the magnetic metals Cr, Fe and Co too low in energy beside many of their compounds, so one that has been made can seem unstable, most of all where that element is among its competing phases. In our tests, the formation energies of CoSb, Co₂P, Zr₂Co, HfCo₂, FeGe, FeSi and Cr₃Si lay about 0.1 to 0.2 eV per atom above measured ones, but those of Pt's alloys with Cr or Fe (CrPt₃, FePt, FePt₃ and Fe₃Pt) lay about as far below.", "In square sheets of Fe in tetrahedra, r²SCAN gives moments that are too large, and often a gap. Real crystals with such sheets are mostly metals, with smaller moments or, as in FeSe and LiFeAs, no magnetic order.", "r²SCAN can give a metal moments that are too large, or that the real one lacks, and can choose the wrong order."], "caution": "Some of these results are doubtful; see the notes after them.", "values": {"formation_energy_eV_per_atom": -0.81, "energy_above_hull_meV_per_atom": 70, "cohesive_energy_eV_per_atom": 5.31, "band_gap_eV": 0.0, "states_at_fermi_level_per_eV_per_atom": 0.43, "unenhanced_sommerfeld_coefficient_mJ_per_K2_per_mol_of_atoms": 1.0, "density_g_per_cm3": 6.83, "volume_Å3_per_atom": 13.72, "magnetic_order": "antiferromagnetic", "kind_of_order_is_decided_in_this_method": false, "net_moment_μB_per_formula_unit": 0.0, "dimensions_of_bonding": 3, "is_polar": true, "nearest_neighbours_Å": {"Fe–P": 2.21, "Zr–P": 2.63}, "neighbours": {"Zr1 and Zr3": "5 P at 2.63 to 2.71 Å, 8 Fe at 2.77 to 3.36 Å and 2 Zr at 3.24 to 3.34 Å [more P from 3.29 Å]", "Zr2": "5 P (2 at 2.65, 2 at 2.70 and 1 at 2.76 Å), 6 Fe at 2.82 to 3.11 Å and 4 Zr (2 at 3.24, 1 at 3.28 and 1 at 3.34 Å) [1 more P at 3.49 Å]", "Fe1": "4 P (2 at 2.21, 1 at 2.31 and 1 at 2.34 Å), 4 Fe (2 at 2.72 and 2 at 2.89 Å) and 4 Zr (2 at 2.77 and 2 at 2.82 Å) [FeP₄ tetrahedron, angles 103 to 113°]", "Fe2": "4 P (1 at 2.32, 1 at 2.39 and 2 at 2.43 Å), 4 Fe (2 at 2.58 and 2 at 2.89 Å) and 4 Zr (1 at 2.91, 2 at 2.92 and 1 at 3.11 Å) [FeP₄ tetrahedron, angles 94 to 118°]", "Fe3": "5 P (1 at 2.53, 2 at 2.55 and 2 at 2.64 Å), 6 Fe (1 at 2.80, 1 at 2.81 and 4 at 2.89 Å) and 4 Zr (2 at 3.01, 1 at 3.24 and 1 at 3.36 Å)", "Fe4": "4 P (1 at 2.39, 2 at 2.40 and 1 at 2.65 Å), 3 Fe (2 at 2.58 and 1 at 2.81 Å) and 5 Zr (2 at 2.92, 2 at 2.93 and 1 at 3.05 Å) [FeP₄ tetrahedron, uneven bonds, angles 94 to 118°]", "Fe5": "4 P (2 at 2.26, 1 at 2.30 and 1 at 2.37 Å), 3 Fe (2 at 2.72 and 1 at 2.80 Å) and 5 Zr (1 at 2.77, 2 at 2.85 and 2 at 2.90 Å) [FeP₄ tetrahedron, angles 102 to 116°]", "P1 and P2": "6 Fe at 2.26 to 2.64 Å and 3 Zr at 2.63 to 2.76 Å", "P3": "5 Fe at 2.21 to 2.65 Å and 4 Zr (2 at 2.67 and 2 at 2.70 Å)", "P4": "4 Fe (1 at 2.37, 1 at 2.39 and 2 at 2.43 Å) and 5 Zr (2 at 2.64, 2 at 2.65 and 1 at 2.71 Å)"}, "lowest_mixture_of_other_formulas": [{"formula": "ZrFe4P2", "space_group": "P4_2/mnm", "share_of_atoms": 0.583, "formation_energy_eV_per_atom": -0.619, "structure_is_from": "the Materials Project"}, {"formula": "ZrP", "space_group": "P6_3/mmc", "share_of_atoms": 0.333, "formation_energy_eV_per_atom": -1.557, "structure_is_from": "the Materials Project"}, {"formula": "Fe", "share_of_atoms": 0.083}], "energy_above_that_mixture_meV_per_atom": 70}, "structure": {"cell": {"a": 6.251, "b": 3.671, "c": 7.18, "beta": 92.26}, "sites": [["Zr", "1a", 0, 0, 0], ["Zr", "1a", 0.4882, 0, 0.8477], ["Zr", "1b", 0.5467, 0.5, 0.4809], ["Fe", "1a", 0.3802, 0, 0.2255], ["Fe", "1a", 0.8868, 0, 0.6025], ["Fe", "1b", 0.0504, 0.5, 0.3319], ["Fe", "1b", 0.152, 0.5, 0.7164], ["Fe", "1b", 0.6696, 0.5, 0.1137], ["P", "1a", 0.242, 0, 0.5196], ["P", "1a", 0.7502, 0, 0.2866], ["P", "1b", 0.3041, 0.5, 0.0658], ["P", "1b", 0.7872, 0.5, 0.804]], "relaxed_in": "r²SCAN", "before_relaxation": {"source": "a guess, made by putting other elements into another crystal's structure, and relaxing or resizing it with learned potentials", "space_group": "Pm", "cell": {"a": 6.212, "b": 3.672, "c": 7.123, "beta": 91.98}, "sites": [["Zr", "1a", 0, 0, 0], ["Zr", "1a", 0.489, 0, 0.8453], ["Zr", "1b", 0.5428, 0.5, 0.4777], ["Fe", "1a", 0.3784, 0, 0.2253], ["Fe", "1a", 0.8856, 0, 0.6009], ["Fe", "1b", 0.0483, 0.5, 0.3259], ["Fe", "1b", 0.1572, 0.5, 0.7163], ["Fe", "1b", 0.6671, 0.5, 0.111], ["P", "1a", 0.2362, 0, 0.5171], ["P", "1a", 0.7463, 0, 0.2836], ["P", "1b", 0.3047, 0.5, 0.0641], ["P", "1b", 0.788, 0.5, 0.797]]}}, "notes_on_the_results": {"notes": ["Through its 5 P, Zr1 shares edges with 4 Zr and 8 Fe, and corners with 8 Zr (Zr–P–Zr 133 to 140°) and 8 Fe. Through its 5 P, Zr2 shares edges with 6 Zr and 6 Fe, and corners with 4 Zr (Zr–P–Zr 133 to 140°) and 12 Fe. Through its 5 P, Zr3 shares edges with 4 Zr and 8 Fe, and corners with 4 Zr (Zr–P–Zr 135 to 136°) and 12 Fe. Through its 4 to 5 P, each Fe shares edges with 4 to 5 Zr and 3 to 8 Fe, and corners with 5 to 8 Zr and 8 to 11 Fe (Fe–P–Fe 98 to 141°).", "Started from a learned potential's guess instead, DFT relaxes the crystal into another form, which isn't clearly lower.", "The relaxed crystal is itself among the listed phases, one built by analogy with a form of Ti₃Fe₅P₄.", "The magnetic order is undecided, since the lowest states are too close to rank with confidence.", "Against the structure on which the magnetic orders were first compared, the lowest one's relaxation strains the crystal by up to 1.4% and shifts atoms by up to 0.10 Å."]}, "run_times": {"relaxation_and_ground_state": ["The learned potential PET-OMat, first guess at the structure, which DFT may not use (12 atoms): 12 s on 4 vCPUs (AMD EPYC).", "r²SCAN single point (12 atoms, 60 k-points, spin-polarised): 5.0 min on 4 vCPUs (AMD EPYC).", "r²SCAN relaxation, 22 runs: from 20 s (12 atoms, 240 k-points, 8 steps) to 1.9 min (24 atoms, 120 k-points, spin-polarised, 7 steps) on 16 vCPUs (AMD EPYC), summing to 21 min.", "r²SCAN single point, 3 runs (12 atoms): from 15 s (200 k-points, light settings) to 26 s (60 k-points, spin-polarised) on 4 vCPUs (AMD EPYC), summing to 58 s.", "r²SCAN single point, 128 runs (spin-polarised): from 10 s (12 atoms, 192 k-points, light settings) to 3.6 min (24 atoms, 288 k-points) on 16 vCPUs, summing to 66 min.", "r²SCAN relaxation (12 atoms, 90 k-points, spin-polarised, 8 steps): 4.5 min on 16 vCPUs (AMD EPYC).", "r²SCAN single point with band energies (24 atoms, 288 k-points, bands at 211 k-points, spin-polarised): 4.2 min on 16 vCPUs (AMD EPYC).", "Together these used 26 vCPU-hours."]}}